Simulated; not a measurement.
{"formula": "Ba2Pd6AgB", "space_group": "R-3m", "property": "Bader charges", "method": {"name": "r²SCAN, with Bader's analysis of the density", "program": "our DFT code", "known_error": "In our tests on over 100 crystals, our DFT code's and VASP's mean charges of an element differed by 0.01 e in the median, and by about 0.3 e at most, in perchlorates, where our DFT code's match a calculation with all the electrons."}, "notes": ["A Bader charge is not an oxidation state: in a salt it's usually smaller, and in an alloy it also counts how the atoms share the space.", "Our own script averages the atoms' charges, and gives any maximum of the density on a bond between two like atoms of a non-metal or metalloid to those atoms.", "Electrons between the atoms, as in an electride, count as an atom's unless the density has a maximum there."], "values": {"mean_charges_e": {"Ba": 1.27, "Pd": -0.41, "Ag": -0.33, "B": 0.23}, "mean_basin_volumes_Å3": {"Ba": 25.2, "Pd": 20.5, "Ag": 21.6, "B": 6.5}}, "structure": {"cell": {"a": 5.92, "c": 19.931}, "sites": [["Ba", "6c", 0, 0, 0.2784], ["Pd", "18h", 0.1582, 0.8418, 0.1122], ["Ag", "3a", 0, 0, 0], ["B", "3b", 0, 0, 0.5]], "relaxed_in": "r²SCAN", "starting_structure": "a calculated one from the Alexandria database"}, "ground_state": {"method": "r²SCAN", "program": "our DFT code", "energy_above_hull_meV_per_atom": 40, "magnetic_order": "none"}, "run_times": {"this_property": ["Our DFT code, r²SCAN single point with Bader charges (10 atoms, 675 k-points): 43 s on 4 vCPUs (AMD EPYC)."]}}